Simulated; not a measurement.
{"formula": "Cs2PdBr6", "space_group": "Fm-3m", "property": "spin–orbit splittings at the band edges", "method": {"name": "r²SCAN with spin–orbit coupling", "program": "dft", "known_error": "In our tests on 11 semiconductors with no atom heavier than tellurium, r²SCAN's split-off energies were typically 5% under the measured ones (in Carrier and Wei, arXiv:cond-mat/0403409), while its gaps are usually too narrow, and its spin splittings have had only one test against measurement (Sakano et al., arXiv:1205.3005)."}, "notes": ["The bands, and so the gap, were made self-consistent with spin–orbit coupling, with no atom moved.", "The crystal has an inversion, which with time reversal keeps every level twofold, so no band's spins are split."], "caution": "The crystal's structure or ground state is in some doubt; see the notes after the results.", "values": {"r²SCAN_gap_without_the_coupling_eV": 0.77, "r²SCAN_gap_with_the_coupling_eV": 0.69, "valence_top_at": "Γ", "conduction_bottom_at": "X", "valence_spin_splitting_meV": 0, "valence_spin_splitting_coefficient_α_eV_Å": 0, "conduction_spin_splitting_meV": 0, "conduction_spin_splitting_coefficient_α_eV_Å": 0}, "measured": ["Measured: band gap 1.6 eV.", "Measured: band gap 1.58 eV (single crystal, diffuse reflectance)."], "structure": {"cell": {"a": 10.559}, "sites": [["Cs", "8c", 0.25, 0.25, 0.25], ["Pd", "4a", 0, 0, 0], ["Br", "24e", 0.2361, 0, 0]], "relaxed_in": "r²SCAN+rVV10", "starting_structure": "a calculated one from the Materials Project"}, "ground_state": {"method": "r²SCAN+rVV10", "program": "dft", "energy_above_hull_meV_per_atom": 0, "magnetic_order": "none"}, "notes_on_the_results": {"notes": ["Without the coupling, the valence edge at Γ is a threefold level. With it, the second pair of levels there lies under 1 meV lower than the first, and the third 184 meV lower. The closest fit to one threefold level has a split-off energy of 184 meV. That doesn't count as a value, since without the coupling another level lies only 285 meV beyond it, and may be among those pairs.", "Without the coupling, the conduction edge isn't a threefold level that lies clear of the other bands, so it gets no split-off energy.", "The remaining notes are on the crystal's structure and ground state.", "In our tests on compounds of Rh, Ir, Pd, Pt or Au with oxygen or a halogen, so narrow a gap in r²SCAN+rVV10 was typically 45 to 65% narrower than HSE06's, which may itself be too wide."]}, "run_times": {"this_property": ["r²SCAN single point, 2 runs (9 atoms): 6 s (3×3×3 k-mesh) and 8 s (5×5×5 k-mesh) on 4 vCPUs (Intel Xeon).", "r²SCAN single point with band energies, 3 runs (9 atoms, 5×5×5 k-mesh): from 11 s (bands at 12 k-points) to 14 s (bands at 33 k-points) on 4 vCPUs (Intel Xeon), summing to 36 s.", "r²SCAN+SOC single point with band energies (9 atoms, 4×4×4 k-mesh, with a search for the band edges over many further k-points): 6 s on 16 vCPUs (Intel Xeon).", "Together these used 4.9 vCPU-minutes."]}}